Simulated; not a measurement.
{"material": "amorphous Zr₀.₆Al₀.₄O₁.₃₁N₀.₃₃ on GaN", "family": "amorphous insulators on GaN and silicon carbide", "design": {"channel": "GaN", "host": "Zr", "guest": "Al", "share": 0.4, "nitrogen": 0.2}, "what": "one cell of amorphous Zr₀.₆Al₀.₄O₁.₃₁N₀.₃₃", "formula": "Al17Zr25N13O56", "method": "Quenched from the melt with the learned potential PET-MAD, which also gave the vibrations, and relaxed with its cell in r²SCAN (our DFT code). The gap with vibrations is from one snapshot, so its difference from the gap at rest is noisy. A gap is at Γ. It passes over one filled level for every 20 anions, and up to as many empty ones that are spread over fewer than ten atoms. The optical permittivity is from r²SCAN in VASP.", "check_against_measurements": {"summary": "Barriers for holes were compared with 18 photoemission values from three groups, mostly of simple oxides on GaN. A change of insulator within one group's values was 0.63 eV off, against 1.03 eV for predicting no change, but among the metal oxides alone it was hardly better than predicting no change. Barriers for electrons failed the same check (1.6 eV off, no better than no change), and oxynitrides, the interface's own dipole and the other properties are unchecked.", "properties": {"barrier for holes": {"bar": "missed, with an error in a change of 0.63 eV, where 0.5 was allowed and predicting no change gives 1.03", "least_change_taken_as_resolved": "0.65 eV"}}, "failed": {"barrier for electrons": "an error in a change of 1.63 eV, against a bar of 0.50 and 1.60 for predicting no change"}}, "known_limit": "Against 12 measured cases on GaN and SiC, ten of this method's conduction edges were within about 0.8 eV, as often high as low. MgO's was about 3 eV too low, and that of an oxide of Al and Ti 1.5 eV too high. So a change in the barrier for electrons between insulators was no better than predicting none.", "caveats": ["By our own rule, a cell is partly crystallised if its cations' strongest Bragg peak is over half a perfect crystal's. Glassy ones have 0.15 to 0.4 of it, and some lie between.", "The hybrid's gaps of these glasses can miss those of real films by about 2 eV either way. Silica's is 9.9 eV against a measured 8.9 (Afanas'ev and Stesmans, 2000), and MgO's barriers on GaN are 2.3 eV for holes and 0.1 for electrons, against a measured 1.2 and 2.8 (Supardan and colleagues, 2019)."], "quench_ps": 14.1, "partly_crystallised": false, "density_g_cm3": 4.318, "optical_permittivity_zz": 4.046, "gap_ev": {"r2scan": 3.655, "hse06": 4.553, "dielectric_dependent_pbe0": 5.289, "dielectric_dependent_pbe0_with_vibrations": 4.882}, "cations": {"Al": {"anions_around": 4.176, "median_bond_angstrom": 1.805}, "Zr": {"anions_around": 5.96, "median_bond_angstrom": 2.135}}, "largest_force_left_ev_angstrom": 0.027, "structure_from_learned_potential": {"lattice_angstrom": [[11.401, 0.0, 0.0], [0.0, 11.401, 0.0], [0.0, 0.0, 11.401]], "sites_fractional": [["O", 0.7495, 0.0093, 0.8746], ["O", 0.9756, 0.6543, 0.5105], ["O", 0.462, 0.5547, 0.7256], ["O", 0.5249, 0.5791, 0.3934], ["Zr", 0.4283, 0.3914, 0.615], ["Zr", 0.6508, 0.6428, 0.0692], ["Al", 0.356, 0.9012, 0.7183], ["Zr", 0.7692, 0.3264, 0.2315], ["O", 0.2779, 0.4969, 0.9807], ["O", 0.4157, 0.9114, 0.1233], ["N", 0.667, 0.2621, 0.0833], ["Zr", 0.6607, 0.3826, 0.9411], ["O", 0.1603, 0.682, 0.6117], ["O", 0.8932, 0.6842, 0.8887], ["O", 0.3112, 0.4028, 0.7643], ["Zr", 0.2986, 0.2356, 0.344], ["Al", 0.5364, 0.6509, 0.8251], ["O", 0.2065, 0.4097, 0.3294], ["O", 0.3825, 0.104, 0.4429], ["Al", 0.601, 0.4351, 0.4172], ["O", 0.0158, 0.5226, 0.3184], ["Al", 0.818, 0.5519, 0.845], ["O", 0.0857, 0.1282, 0.9414], ["Zr", 0.8431, 0.8518, 0.53], ["O", 0.4879, 0.9863, 0.7192], ["O", 0.6232, 0.2529, 0.8238], ["Al", 0.9431, 0.5705, 0.1913], ["O", 0.4995, 0.8367, 0.5294], ["O", 0.2327, 0.6508, 0.3962], ["N", 0.3373, 0.7532, 0.7803], ["O", 0.4089, 0.2121, 0.6554], ["O", 0.9391, 0.1258, 0.514], ["N", 0.0299, 0.4022, 0.563], ["Al", 0.5504, 0.8947, 0.1867], ["O", 0.2043, 0.7715, 0.0202], ["O", 0.7607, 0.8852, 0.3618], ["N", 0.6676, 0.5669, 0.8942], ["O", 0.0502, 0.5932, 0.0761], ["O", 0.7112, 0.9484, 0.5868], ["Zr", 0.3632, 0.0794, 0.0607], ["Zr", 0.0509, 0.2218, 0.5973], ["Zr", 0.5069, 0.3233, 0.1527], ["O", 0.8461, 0.6852, 0.1804], ["Zr", 0.6034, 0.746, 0.4069], ["O", 0.7449, 0.1516, 0.3477], ["O", 0.4807, 0.3839, 0.9752], ["O", 0.8767, 0.8136, 0.7024], ["N", 0.7369, 0.6955, 0.5038], ["Zr", 0.2554, 0.8314, 0.1894], ["N", 0.3311, 0.1973, 0.909], ["Zr", 0.0047, 0.6893, 0.7114], ["Al", 0.1227, 0.5039, 0.9681], ["Zr", 0.4917, 0.1437, 0.8125], ["O", 0.5971, 0.7495, 0.2199], ["O", 0.3051, 0.8794, 0.3608], ["O", 0.4102, 0.3664, 0.4177], ["O", 0.7574, 0.4531, 0.3876], ["Zr", 0.1154, 0.5297, 0.4718], ["Al", 0.2051, 0.1138, 0.8454], ["O", 0.2997, 0.9538, 0.5819], ["Zr", 0.3539, 0.5357, 0.3422], ["Zr", 0.7139, 0.0944, 0.0235], ["Al", 0.3742, 0.5793, 0.0734], ["O", 0.3324, 0.6681, 0.1934], ["N", 0.6832, 0.9845, 0.1649], ["O", 0.8453, 0.4079, 0.9078], ["Zr", 0.9668, 0.2696, 0.9465], ["O", 0.2767, 0.9701, 0.8466], ["N", 0.099, 0.5409, 0.8107], ["O", 0.086, 0.8045, 0.833], ["Zr", 0.7628, 0.8382, 0.8502], ["Al", 0.5899, 0.8842, 0.6533], ["O", 0.0888, 0.3654, 0.035], ["O", 0.5931, 0.4111, 0.5673], ["Al", 0.0019, 0.4366, 0.7205], ["O", 0.5995, 0.3342, 0.3006], ["O", 0.997, 0.2859, 0.7655], ["O", 0.1964, 0.2084, 0.4926], ["Zr", 0.0335, 0.058, 0.1181], ["Al", 0.234, 0.8221, 0.8792], ["Zr", 0.8286, 0.8645, 0.1826], ["Al", 0.2969, 0.121, 0.5818], ["Al", 0.4116, 0.9502, 0.448], ["Al", 0.678, 0.0183, 0.326], ["O", 0.7289, 0.7994, 0.0239], ["O", 0.9359, 0.0173, 0.2666], ["N", 0.616, 0.7832, 0.7733], ["Zr", 0.0602, 0.3539, 0.2269], ["Al", 0.3422, 0.3627, 0.9079], ["O", 0.9312, 0.2714, 0.3134], ["N", 0.3943, 0.1907, 0.1915], ["Zr", 0.1571, 0.8113, 0.4478], ["N", 0.8881, 0.1688, 0.066], ["N", 0.9561, 0.9029, 0.0606], ["O", 0.4832, 0.6523, 0.9909], ["O", 0.1802, 0.1316, 0.6958], ["Al", 0.8976, 0.13, 0.3683], ["O", 0.1049, 0.8092, 0.2782], ["O", 0.4097, 0.4706, 0.1825], ["O", 0.2075, 0.9962, 0.1121], ["O", 0.8977, 0.4271, 0.1561], ["Zr", 0.8342, 0.5472, 0.5192], ["O", 0.6674, 0.48, 0.1244], ["O", 0.2949, 0.503, 0.5546], ["Zr", 0.279, 0.5874, 0.7219], ["Zr", 0.021, 0.7555, 0.9941], ["O", 0.0172, 0.8889, 0.5064], ["O", 0.1432, 0.1998, 0.2339], ["O", 0.5378, 0.9464, 0.3412], ["O", 0.5257, 0.0734, 0.9753], ["N", 0.8766, 0.5407, 0.6981]]}, "structure_after_r2scan": {"lattice_angstrom": [[11.552, -0.297, -0.17], [-0.297, 11.236, -0.117], [-0.17, -0.117, 11.321]], "sites_fractional": [["O", 0.7512, 0.0113, 0.8748], ["O", 0.9545, 0.6126, 0.5055], ["O", 0.4632, 0.555, 0.7342], ["O", 0.523, 0.5878, 0.3937], ["Zr", 0.4343, 0.4052, 0.6219], ["Zr", 0.6588, 0.6404, 0.0781], ["Al", 0.353, 0.9018, 0.7161], ["Zr", 0.7665, 0.3311, 0.2472], ["O", 0.2792, 0.4937, 0.985], ["O", 0.4118, 0.9074, 0.1225], ["N", 0.6695, 0.2608, 0.0897], ["Zr", 0.6665, 0.381, 0.9486], ["O", 0.152, 0.6708, 0.6031], ["O", 0.8908, 0.6873, 0.8784], ["O", 0.3091, 0.4024, 0.7625], ["Zr", 0.2956, 0.2347, 0.34], ["Al", 0.546, 0.6465, 0.8356], ["O", 0.2124, 0.4032, 0.3264], ["O", 0.3852, 0.1079, 0.4438], ["Al", 0.581, 0.4346, 0.4123], ["O", 0.0353, 0.5243, 0.2983], ["Al", 0.8212, 0.5464, 0.8437], ["O", 0.0829, 0.1244, 0.9346], ["Zr", 0.8464, 0.897, 0.5408], ["O", 0.4853, 0.9894, 0.723], ["O", 0.6253, 0.2555, 0.8219], ["Al", 0.9431, 0.5706, 0.1852], ["O", 0.5035, 0.8497, 0.5306], ["O", 0.2306, 0.6522, 0.4011], ["N", 0.3301, 0.7533, 0.7734], ["O", 0.4082, 0.2185, 0.656], ["O", 0.9348, 0.0899, 0.5083], ["N", 0.06, 0.3879, 0.5693], ["Al", 0.5482, 0.8911, 0.181], ["O", 0.2052, 0.7658, 0.0142], ["O", 0.7636, 0.9003, 0.3676], ["N", 0.6754, 0.5653, 0.9003], ["O", 0.0421, 0.5952, 0.0665], ["O", 0.7114, 0.9681, 0.6084], ["Zr", 0.3603, 0.0738, 0.0574], ["Zr", 0.0536, 0.2102, 0.5944], ["Zr", 0.5079, 0.323, 0.1505], ["O", 0.8422, 0.6798, 0.1847], ["Zr", 0.6047, 0.7576, 0.4097], ["O", 0.7529, 0.1585, 0.3447], ["O", 0.4847, 0.3819, 0.971], ["O", 0.8725, 0.8246, 0.7036], ["N", 0.7367, 0.7207, 0.5116], ["Zr", 0.2508, 0.8287, 0.1917], ["N", 0.3284, 0.1984, 0.9118], ["Zr", 0.996, 0.7001, 0.6899], ["Al", 0.1254, 0.5068, 0.9666], ["Zr", 0.4863, 0.1508, 0.8149], ["O", 0.5972, 0.7499, 0.2191], ["O", 0.3164, 0.875, 0.3588], ["O", 0.4197, 0.3734, 0.4235], ["O", 0.7453, 0.4615, 0.3834], ["Zr", 0.1006, 0.5295, 0.4685], ["Al", 0.2028, 0.1113, 0.8441], ["O", 0.2938, 0.9507, 0.5784], ["Zr", 0.3486, 0.5398, 0.3472], ["Zr", 0.7131, 0.094, 0.0245], ["Al", 0.3806, 0.5787, 0.0795], ["O", 0.3252, 0.6638, 0.1953], ["N", 0.6847, 0.981, 0.1613], ["O", 0.8453, 0.4032, 0.9089], ["Zr", 0.9634, 0.2638, 0.9362], ["O", 0.2771, 0.971, 0.8456], ["N", 0.1009, 0.5423, 0.8092], ["O", 0.0863, 0.8088, 0.8228], ["Zr", 0.766, 0.8385, 0.8515], ["Al", 0.5899, 0.8925, 0.6632], ["O", 0.0836, 0.3666, 0.0306], ["O", 0.605, 0.4423, 0.5677], ["Al", 0.0037, 0.4338, 0.7142], ["O", 0.5935, 0.3217, 0.3048], ["O", 0.9879, 0.2777, 0.7554], ["O", 0.191, 0.1887, 0.4822], ["Zr", 0.0374, 0.059, 0.1112], ["Al", 0.2329, 0.8187, 0.8741], ["Zr", 0.8326, 0.8647, 0.1825], ["Al", 0.2963, 0.1209, 0.5776], ["Al", 0.4218, 0.9571, 0.4427], ["Al", 0.6809, 0.0232, 0.3194], ["O", 0.7358, 0.7984, 0.0258], ["O", 0.9377, 0.0185, 0.2595], ["N", 0.6151, 0.7834, 0.7766], ["Zr", 0.058, 0.352, 0.2204], ["Al", 0.3417, 0.3647, 0.9076], ["O", 0.9396, 0.2772, 0.3266], ["N", 0.3868, 0.192, 0.1902], ["Zr", 0.1705, 0.8126, 0.4589], ["N", 0.8916, 0.1631, 0.0607], ["N", 0.9599, 0.8942, 0.0614], ["O", 0.4906, 0.6487, 0.9952], ["O", 0.1816, 0.1302, 0.6927], ["Al", 0.9022, 0.1293, 0.362], ["O", 0.1084, 0.8178, 0.292], ["O", 0.4183, 0.4718, 0.1879], ["O", 0.2065, 0.9908, 0.1102], ["O", 0.8934, 0.4219, 0.158], ["Zr", 0.7853, 0.5529, 0.5364], ["O", 0.6656, 0.4771, 0.1347], ["O", 0.3075, 0.5098, 0.5534], ["Zr", 0.2712, 0.584, 0.7193], ["Zr", 0.0234, 0.7546, 0.9817], ["O", 0.0223, 0.8479, 0.5417], ["O", 0.1382, 0.1952, 0.2268], ["O", 0.5417, 0.9516, 0.3371], ["O", 0.5217, 0.0772, 0.9757], ["N", 0.8763, 0.5307, 0.6969]]}, "run_times": ["r²SCAN and HSE06 on the channel's crystal in our DFT code (4 atoms): 11 s on 16 vCPUs (Intel Xeon).", "melt, quench and vibrations of the glass with PET-MAD, 6 runs (111 atoms): 1,572 to 2,628 s each on 4 vCPUs (AMD EPYC).", "r²SCAN relaxation of the glass in our DFT code, 6 runs (111 atoms): 192 to 548 s each on 16 vCPUs (Intel Xeon).", "levels of the glass in our DFT code, once with HSE06 and twice with dielectric-dependent PBE0, 6 runs (111 atoms): 330 to 561 s each on 16 vCPUs (Intel Xeon).", "melt and quench of the insulator on the channel with PET-MAD, 10 runs (295 atoms): 1,022 to 1,912 s each on 16 vCPUs (AMD EPYC).", "r²SCAN relaxation of the stack in our DFT code, 10 runs (385 atoms): 374 to 1,370 s each on 16 vCPUs (AMD EPYC, Intel Xeon)."]}